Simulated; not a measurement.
{"formula": "LaNi2Cu3", "space_group": "P6/mmm", "property": "electric field gradients and quadrupole couplings", "method": {"name": "r²SCAN", "program": "our DFT code", "known_error": "In our tests on 74 crystals, 83 quadrupole couplings of various elements lay typically 10% from the measured ones, and within 25% four times in five, though small ones can be far off."}, "notes": ["The gradients are for atoms at rest. Vzz is the tensor's principal value of largest size. A coupling is the size of eQVzz/h, for the isotope's tabulated quadrupole moment Q (Stone, IAEA, INDC(NDS)-0833, 2021).", "The gradient at Ni is less sure than the known error says. In our repeats of gradients over 0.3 × 10²¹ V/m² that passed our other checks, our DFT code's and VASP's sizes differed by over a quarter at 17 of 48 sites of Ni and 12 of 44 of Ir, against 4% of all others."], "caution": "Some of these results are doubtful; see the notes after them.", "structure": {"cell": {"a": 5.006, "c": 4.056}, "sites": [["La", "1a", 0, 0, 0], ["Ni", "2c", "1/3", "2/3", 0], ["Cu", "3g", 0.5, 0, 0.5]], "relaxed_in": "r²SCAN", "starting_structure": "a calculated one from the Materials Project"}, "values": {"sites": {"La": {"Vzz_1e21_V_per_m2": 7.57, "asymmetry": 0.0, "isotope": "139La", "quadrupole_coupling_size_MHz": 37.7, "highest_NQR_line_MHz": 8.08}, "Ni": {"Vzz_1e21_V_per_m2": -2.45, "asymmetry": 0.0, "isotope": "61Ni", "quadrupole_coupling_size_MHz": 9.59, "highest_NQR_line_MHz": 4.8}, "Cu": {"Vzz_1e21_V_per_m2": 5.28, "asymmetry": 0.63, "Vzz_axis": "at right angles to c", "isotope": "63Cu", "quadrupole_coupling_size_MHz": 28.1, "highest_NQR_line_MHz": 14.9}}}, "ground_state": {"method": "r²SCAN", "program": "our DFT code", "energy_above_hull_meV_per_atom": 0, "magnetic_order": "none"}, "notes_on_the_results": {"notes": ["By Löwdin's projections, Cu's d orbitals hold 9.73 electrons, and dxy + dx²−y² − (dxz + dyz)/2 − dz² is −0.02, with z along the axis of Vzz. These counts move charge from anions to cations, so they compare only between sites with like neighbours, and to about 0.03 electron. A positive imbalance makes Vzz more positive, but uneven p orbitals, which aren't counted, often outweigh it.", "At La and Ni, a coarser mesh of k-points may change the gradient by up to a quarter, or by 0.04 × 10²¹ V/m² where it is small."]}, "run_times": {"this_property": ["Our DFT code, r²SCAN single point with electric field gradients, 2 runs (6 atoms): 25 s (2,704 k-points) and 44 s (5,120 k-points) on 4 vCPUs (AMD EPYC).", "Our DFT code, r²SCAN single point (6 atoms, 1,200 k-points): 17 s on 4 vCPUs (AMD EPYC).", "Together these used 5.7 vCPU-minutes."]}}